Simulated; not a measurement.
{"formula": "ZrZn4", "space_group": "Imma", "property": "plasma frequency and Fermi velocity", "method": {"name": "r²SCAN", "program": "The DFT code and BoltzTraP2 26.3.1", "known_error": "In our tests on 28 metals, its plasma frequencies missed the measured ones by 13% in the median and were mostly too high, most of all in the magnets Fe and FeSn, at 1.7 and 2.6 times the measured."}, "notes": ["BoltzTraP2 interpolated the bands from 578 irreducible k-points. The sums over the Fermi surface are at 300 K, without spin–orbit coupling. The plasma frequency is Drude's, unscreened. All electrons are taken to have one mean free path λ, which isn't calculated. Correlations that make electrons heavier are left out."], "values": {"plasma_frequency_eV": 3.86, "rms_fermi_velocity_1e5_m_per_s": 4.8, "resistivity_times_mean_free_path_1e-16_ohm_m2": 17.8, "lowest_plasma_frequency_eV": 3.55, "highest_plasma_frequency_eV": 4.13, "resistivity_times_mean_free_path_along_best_axis_1e-16_ohm_m2": 17.2, "resistivity_times_mean_free_path_along_worst_axis_1e-16_ohm_m2": 19.0}, "structure": {"cell": {"a": 4.199, "b": 5.812, "c": 13.021}, "sites": [["Zr", "4e", 0, 0.25, 0.3902], ["Zn", "4a", 0, 0, 0], ["Zn", "4e", 0, 0.25, 0.6119], ["Zn", "8h", 0, 0.0075, 0.8009]], "relaxed_in": "r²SCAN", "starting_structure": "a calculated one from the Alexandria database"}, "ground_state": {"method": "r²SCAN", "program": "dft", "energy_above_hull_meV_per_atom": 36, "magnetic_order": "none"}, "notes_on_the_results": {"notes": ["The plasma frequency is 4.13 eV along b, 3.87 along a and 3.55 along c, with a root mean square of 3.86. On their own k-mesh, these sums have 0.39 states per eV and atom at the Fermi level.", "The resistivity times λ is 17.2 × 10⁻¹⁶ Ω m² along a, 17.4 along b and 19.0 along c, with a harmonic mean of 17.8.", "The remaining notes are on the crystal's structure and ground state.", "The crystal lies 36 meV per atom above another structure of this formula, one built by analogy with a form of Zr₆Zn₂₃Ge, in space group Fm-3m."]}, "run_times": {"this_property": ["r²SCAN single point with band energies, 5 runs (10 atoms, 320 k-points): from 6 s (bands at 93 k-points) to 21 s (bands at 578 k-points) on 16 vCPUs (AMD EPYC), summing to 71 s.", "BoltzTraP2, band interpolation and Boltzmann transport, 3 runs (10 atoms, 7 bands): from 6 s (93 irreducible k-points) to 6 s (578 irreducible k-points) on 4 vCPUs (AMD EPYC), summing to 18 s.", "Together these used 20 vCPU-minutes."]}}